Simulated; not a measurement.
{"subject": "Diffusion of one Mo adatom on Cu(100) with Sn in a quarter of its top layer", "series": ["Adatoms on Cu(100) with Sn in a quarter of its top layer, in which the adatom changes", "Mo adatoms on Cu(100), with a solute in a quarter of its top layer, in which the solute changes"], "substrate": "The cell has Cu₇₆Sn₄ and one adatom, in 10.07 × 10.07 Å at 90°, and is 22.6 Å high. It was cut from the fcc crystal (a = 3.561 Å in r²SCAN+rVV10), with close-packed rows along x, and its lowest 32 atoms are held. The added element's arrangement is a chosen model, p(2×2), and wasn't compared with others, such as mixed, clustered or misfitted ones. The clean slab was relaxed in each semilocal method, also from one random shake, which found nothing lower by over 0.02 eV. No other reconstruction was tried, whatever the real face does.", "method": {"r²SCAN+rVV10": "Plane-wave PAW in the DFT code, with a cutoff of 450 eV (the middle of a smooth one), 3 × 3 k-points centred on Γ, Gaussian smearing of 0.15 eV extrapolated to zero, and a dipole correction. Spin is collinear, with a free moment. Each site and saddle is converged to 0.03 eV/Å on DFT's own forces, and each saddle's DFT curvature along its path is negative or nearly zero, unless a doubt says otherwise. Forces had an SCF tolerance of 1e-6 eV an atom, which is looser than the default. Each energy had the default, and the program's search for lower electronic states.", "PBEsol": "Converged in the same way at its own lattice constant (+0.1%), with a cutoff of 420 eV. Its points began at r²SCAN+rVV10's, and it had no search of its own for other sites or paths.", "RPBE": "Converged in the same way at its own lattice constant (+3.2%), with a cutoff of 420 eV. Its points began at r²SCAN+rVV10's, and it had no search of its own for other sites or paths.", "search": "The learned potential PET-MAD-S v1.6.0, corrected to this case's 13 r²SCAN+rVV10 points, proposed the structures. From 9 unlike places it found 1 site and traced 3 paths between sites. Exchange with the surface's atoms isn't covered. Every energy here is DFT's, but which sites a saddle joins, and the stability of each point in other directions, rest on that corrected potential.", "left_out": "The energies have no zero-point or thermal part, and no spin–orbit coupling. The cell is neutral, and the surface has no defects but those named."}, "known_errors": ["No measurement on a strained, capped, alloyed or partly covered metal was compared. Against 87 measured barriers on flat faces, mostly of metals, r²SCAN+rVV10's median error is 26% (0.08 eV), more often too high than too low, which misses our mark of 20%. Between cases that share an adatom or a substrate and differ by over 0.1 eV, it has the right order in 169 of 186 pairs, with a mean error of 47% of the mean difference. The measurements have errors too, and those of different laboratories sometimes differ severalfold. On the 67 that all three have, the median errors are 25% in r²SCAN+rVV10, 26% in PBEsol and 19% in RPBE.", "Against 26 measured adsorption energies of metal atoms, nearly all on metals, r²SCAN+rVV10's median error is 26% (0.53 eV; always guessing the measured median gives 15%), and it binds too strongly in 21. That misses our mark of 10%.", "A harder search from other starts, begun on another potential, was made for 24 random cases of this sort. It changed none of 31 barriers by over 0.03 eV, and 2 more had a value in only one of the searches. Rearranged structures are only met by chance, and it met one over 0.1 eV below the usual search's lowest in 1 of those cases. In one its lowest site was 1.6 eV (20%) higher.", "In 15 random cases on flat metals, two more layers with a finer k-mesh and more vacuum changed barriers by a mean of 0.01 eV (2% of their mean size) and at most 0.03 eV, and adsorption energies by a mean of 0.04 eV (1% or less of their mean size) and at most 0.14 eV. In 1 case the larger cell gave no barrier. In one more the two cells' lowest sites were unlike structures, 2.8 eV apart.", "In 11 random cases on flat metals, a wider cell changed barriers by a mean of 0.01 eV (3% of their mean size) and at most 0.07 eV, and adsorption energies by a mean of 0.04 eV (1% of their mean size) and at most 0.11 eV. In one more the two cells' lowest sites were unlike structures, 1.1 eV apart."], "meanings": "An adsorption energy is from the clean slab and the free atom, and is negative where the atom binds. A barrier for hopping is the highest saddle on the lowest route that was found from the adatom's lowest site to a copy of it, less that site's energy. A structure counts as rearranged, and not as a site, if an atom of the slab has left its place, or if the adatom lies over 2 Å below where it would touch the slab from above (by covalent radii).", "doubts": ["Some of these results are doubtful; see the notes after them."], "energies_eV": {"adsorption energy in the rearranged structure": {"r²SCAN+rVV10": -3.678}}, "not_found": ["r²SCAN+rVV10 has no barrier for hopping in the easiest direction, as the paths that were tried lead down into a rearranged structure.", "The adsorption energy isn't given in r²SCAN+rVV10, PBEsol and RPBE, as a structure that it uses has a whole endless row of the surface slid along, which only so small a cell allows."], "sites_and_saddles_in_r²SCAN+rVV10": {"lowest site": {"nearest_neighbours_A": "1 Cu at 2.51, 1 Cu at 2.60, 1 Cu at 2.79, 1 Sn at 2.84", "height_over_the_clean_slab's_outermost_atom_A": 1.39, "most_displaced_atom_of_the_slab": "Sn, by 1.32 Å, with its neighbours 1 Cu at 2.58, 1 Cu at 2.59, 1 Cu at 2.75, 1 Cu at 2.77, 1 Cu at 2.78, 1 Cu at 2.89, 1 Cu at 2.96, 1 Cu at 2.98, 1 Mo at 3.27 Å", "adatom's_Bader_charge_e": 0.4, "adatom's_Hirshfeld_moment_muB": 3.83, "cell's_moment_muB": 4.21, "change_in_the_work_function_eV": -0.43, "atoms_around_the_adatom_A": "Mo 0.00 0.00 0.00; Cu -1.17 0.87 -2.04; Cu 1.46 0.86 -1.97; Cu -1.09 -1.78 -1.85; Sn 1.46 -2.02 -1.36; Sn 0.15 3.09 -1.03; Cu 0.17 -0.59 -3.64; Cu -3.62 0.85 -1.92"}, "rearranged structure": {"energy_over_the_lowest_site_eV": -1.138, "nearest_neighbours_A": "1 Cu at 2.51, 1 Cu at 2.54, 1 Cu at 2.58, 1 Cu at 2.60, 1 Cu at 2.61, 1 Cu at 2.62, 1 Cu at 2.65, 1 Sn at 2.69, 1 Sn at 2.70", "height_over_the_clean_slab's_outermost_atom_A": -0.4, "most_displaced_atom_of_the_slab": "Sn, by 4.12 Å, with its neighbours 2 Cu at 2.66, 1 Mo at 2.69, 1 Cu at 2.72 Å", "adatom's_Bader_charge_e": 0.37, "adatom's_Hirshfeld_moment_muB": 0.0, "change_in_the_work_function_eV": 0.11, "atoms_around_the_adatom_A": "Mo 0.00 0.00 0.00; Cu 0.07 -2.51 -0.13; Cu 0.07 2.53 -0.09; Cu 2.57 0.02 -0.16; Cu -1.24 1.28 -1.89; Cu -1.25 -1.24 -1.92; Cu 1.28 -1.24 -1.92; Cu 1.28 1.29 -1.92; Sn 1.43 1.27 1.89; Sn -2.65 0.01 0.52; Cu -2.42 -2.53 -0.13; Cu -2.43 2.57 -0.13; Cu 2.56 -2.46 -0.14; Cu 2.61 2.56 -0.11; Cu 0.02 0.03 -3.69"}}, "clean_surface": {"work_function_eV": {"r²SCAN+rVV10": 4.59, "PBEsol": 4.51, "RPBE": 4.26}, "top_layer's_d_band_centre_from_the_Fermi_level_eV": {"r²SCAN+rVV10": {"Cu": -2.8}}}, "free_atom": {"moment_muB": {"r²SCAN+rVV10": 6.0, "PBEsol": 6.0, "RPBE": 6.0}}, "notes_on_the_results": {"doubts": ["The search met a structure in which the atom has gone beneath the surface, or displaced or reacted with its atoms, and which is 1.14 eV lower in r²SCAN+rVV10. So any barriers are those of a metastable adatom, and the barrier to that structure, which wasn't calculated, may be lower.", "At the lowest site one of the slab's atoms has moved by 1.3 Å, so the adatom is partly embedded or the surface has buckled under it."]}, "run_times": ["r²SCAN+rVV10 relaxation of a bulk metal in the DFT code (1 atoms): 8 s on 8 vCPUs (AMD EPYC).", "r²SCAN+rVV10 relaxation of a clean slab (80 atoms): 387 s on 16 vCPUs (AMD EPYC).", "search for sites and paths on the learned potential PET-MAD-S v1.6.0 (81 atoms): 271 s on 8 vCPUs (AMD EPYC).", "r²SCAN+rVV10 single points that steer the search in the DFT code, 3 runs (81 atoms): 144 to 186 s each on 16 vCPUs (AMD EPYC, Intel Xeon).", "search for sites and paths on the learned potential PET-MAD-S v1.6.0, corrected to the DFT points so far, 3 runs (81 atoms): 156 to 1,064 s each on 8 vCPUs (AMD EPYC, Intel Xeon).", "r²SCAN+rVV10 points that settle a minimum, and its search for lower states, in the DFT code, 2 runs (81 atoms): 1,428 to 2,958 s each on 16 vCPUs (Intel Xeon).", "r²SCAN+rVV10 single point of a clean slab, with the search for lower states, in the DFT code (80 atoms): 471 s on 16 vCPUs (AMD EPYC).", "r²SCAN+rVV10 states of a free atom in the DFT code (1 atoms): 25 s on 8 vCPUs (AMD EPYC).", "PBEsol relaxation of a bulk metal in the DFT code (1 atoms): 7 s on 8 vCPUs (AMD EPYC).", "PBEsol relaxation of a clean slab, 2 runs (80 atoms): 23 to 339 s each on 16 vCPUs (AMD EPYC).", "PBEsol single point of a clean slab, with the search for lower states, in the DFT code (80 atoms): 377 s on 16 vCPUs (AMD EPYC).", "PBEsol states of a free atom in the DFT code (1 atoms): 10 s on 8 vCPUs (AMD EPYC).", "PBEsol points that settle a minimum, and its search for lower states, in the DFT code (81 atoms): 521 s on 16 vCPUs (AMD EPYC).", "RPBE relaxation of a bulk metal in the DFT code (1 atoms): 6 s on 8 vCPUs (AMD EPYC).", "RPBE relaxation of a clean slab, 2 runs (80 atoms): 32 to 353 s each on 16 vCPUs (AMD EPYC).", "RPBE single point of a clean slab, with the search for lower states, in the DFT code (80 atoms): 289 s on 16 vCPUs (AMD EPYC).", "RPBE states of a free atom in the DFT code (1 atoms): 9 s on 8 vCPUs (AMD EPYC).", "RPBE points that settle a minimum, and its search for lower states, in the DFT code (81 atoms): 1,405 s on 16 vCPUs (Intel Xeon)."]}